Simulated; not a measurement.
{"series": "Capture at the levels of K_Al in wurtzite AlN", "what_changes": "the charge", "about": "These values are gathered from the members' own records, and the series may have further members that aren't given here. A pair of members is compared in the methods that have both. The methods disagree on it if two put it in opposite orders, each by more than any stated margin, and it's otherwise too close to tell if one is within that margin. Signs are counted likewise. A percentage is null where the mean size is within the margin. Agreement between methods doesn't show that they're right.", "quantities": [{"quantity": "the level above the valence band, in eV", "methods_and_checks": ["DFT, in supercells of 120 to 224 sites, with the screened hybrid HSE06, r²SCAN with 1/ε∞ of exact exchange (DD-r²SCAN), the middle-range hybrid HISS and plain r²SCAN. Each has its own band edges and its own curves, along the line between the two charges' minima. A small v is a vacancy. HSE06's levels passed their lab check, missing 55 measured ones, mostly in Si, Ge and GaN, by 0.13 eV on average (10% of the gap), while HISS's and r²SCAN's failed it. HSE06's differences within a host missed by 0.14 eV, nearly their own mean size, its only three in oxides were about 0.4 eV too shallow, and no gate oxide or silicon nitride was checked."], "members": [{"member": "(+2/+1)", "note": "Its own record has further notes.", "HSE06": 0.62, "DD-r²SCAN": 1.18, "HISS": 1.08, "r²SCAN": 0.16}, {"member": "(+1/0)", "note": "Its own record has further notes.", "HSE06": 1.16, "DD-r²SCAN": 1.73, "HISS": 1.66, "r²SCAN": 0.66}, {"member": "(0/-1)", "note": "Its own record has further notes.", "HSE06": 1.65, "DD-r²SCAN": 2.23, "HISS": 2.16, "r²SCAN": 1.16}, {"member": "(-1/-2)", "note": "Its own record has further notes.", "HSE06": 2.17, "DD-r²SCAN": 2.75, "HISS": 2.67, "r²SCAN": 1.7}], "agreement": {"margin": 0.03, "all methods": {"on_each_member's_sign": {"agree": 4, "disagree": 0}, "on_each_pair's_order": {"agree": 6, "disagree": 0}}, "DD-r²SCAN against HSE06": {"on_each_member's_sign": {"agree": 4, "disagree": 0}, "on_each_pair's_order": {"agree": 6, "disagree": 0}, "mean_difference": 0.573, "mean_absolute_difference_as_percent_of_the_mean_size": 40.9, "mean_absolute_difference_in_changes_between_members_as_percent_of_their_mean_size": 1.4}, "HISS against HSE06": {"on_each_member's_sign": {"agree": 4, "disagree": 0}, "on_each_pair's_order": {"agree": 6, "disagree": 0}, "mean_difference": 0.493, "mean_absolute_difference_as_percent_of_the_mean_size": 35.2, "mean_absolute_difference_in_changes_between_members_as_percent_of_their_mean_size": 2.9}, "r²SCAN against HSE06": {"on_each_member's_sign": {"agree": 4, "disagree": 0}, "on_each_pair's_order": {"agree": 6, "disagree": 0}, "mean_difference": -0.48, "mean_absolute_difference_as_percent_of_the_mean_size": 34.3, "mean_absolute_difference_in_changes_between_members_as_percent_of_their_mean_size": 2.7}}}, {"quantity": "the mean of the two charges' relaxation energies, in eV", "methods_and_checks": ["DFT, in supercells of 120 to 224 sites, with the screened hybrid HSE06, r²SCAN with 1/ε∞ of exact exchange (DD-r²SCAN), the middle-range hybrid HISS and plain r²SCAN. Each has its own band edges and its own curves, along the line between the two charges' minima. A small v is a vacancy. These missed their lab check: 20 in HSE06, mostly in GaN, were too large by 0.17 eV on average (53% of their mean), as an offset and not a factor, though changes within a host were good to 28%."], "members": [{"member": "(+2/+1)", "note": "Its own record has further notes. In HSE06, DD-r²SCAN, HISS and r²SCAN K_Al(+1) changes its electronic state on the way to the conduction band, probably as its remaining hole hops to the carrier's atom.", "HSE06": 0.73, "DD-r²SCAN": 0.85, "HISS": 0.9}, {"member": "(+1/0)", "note": "Its own record has further notes."}, {"member": "(0/-1)", "note": "Its own record has further notes. In HSE06, DD-r²SCAN, HISS and r²SCAN K_Al(-1) changes its electronic state on the way to the conduction band, probably as its remaining hole hops to the carrier's atom.", "HSE06": 0.77, "DD-r²SCAN": 0.91, "HISS": 0.96}, {"member": "(-1/-2)", "note": "Its own record has further notes.", "HSE06": 0.82, "DD-r²SCAN": 0.93, "HISS": 0.98, "r²SCAN": 0.65}]}, {"quantity": "the classical barrier to capturing a hole, in eV, where the level is in the gap and the curves give one under 2.5", "methods_and_checks": ["DFT, in supercells of 120 to 224 sites, with the screened hybrid HSE06, r²SCAN with 1/ε∞ of exact exchange (DD-r²SCAN), the middle-range hybrid HISS and plain r²SCAN. Each has its own band edges and its own curves, along the line between the two charges' minima. A small v is a vacancy. These missed their lab check: half of 16 in HSE06 were 0.12 to 2.3 eV where the measured activation energy is under 0.09, so a high one doesn't show that the real capture is slow."], "members": [{"member": "(+2/+1)", "note": "Its own record has further notes.", "HSE06": 0.01, "DD-r²SCAN": 0.04, "HISS": 0.01, "r²SCAN": 0.08}, {"member": "(+1/0)", "note": "Its own record has further notes."}, {"member": "(0/-1)", "note": "Its own record has further notes. HSE06's, DD-r²SCAN's, HISS's and r²SCAN's rest on an extended curve."}, {"member": "(-1/-2)", "note": "Its own record has further notes. HSE06's, DD-r²SCAN's and HISS's rest on an extended curve."}]}]}